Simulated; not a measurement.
{"formula": "RbNaO", "space_group": "P4/nmm", "property": "quasiparticle band gap", "method": {"name": "G₀W₀ from r²SCAN, without phonons or spin–orbit coupling, but for the values that name the coupling", "program": "dft", "known_error": "In our tests on 25 oxides such as SnO₂, CaO and LaAlO₃, G₀W₀ from r²SCAN missed 12 measured band gaps by 0.4 eV on average, either way, and lay 0.3 above 13 edges of absorption."}, "notes": ["For the gap with spin–orbit coupling, each band edge is moved as the coupling moves it in r²SCAN.", "Excitons absorb light below this gap: by some tens of meV in a covalent semiconductor, by up to several tenths of an eV in an oxide, and by 1 to 4 eV where molecular ions or separate groups, such as NO₂⁻ or VO₄³⁻, hold them.", "The DFT code gives the quasiparticle levels, and our own scripts extrapolate them in plane waves and k-points and interpolate them onto a denser mesh of k-points."], "caution": "The crystal's structure or ground state is in some doubt; see the notes after the results.", "structure": {"origin_choice": 2, "cell": {"a": 4.05, "c": 6.498}, "sites": [["Rb", "2c", 0.25, 0.25, 0.357], ["Na", "2a", 0.75, 0.25, 0], ["O", "2c", 0.25, 0.25, 0.8063]], "relaxed_in": "r²SCAN", "starting_structure": "a calculated one from the Materials Project"}, "values": {"band_gap_eV": 4.56, "gap_type": "indirect", "valence_top_at": "Z", "conduction_bottom_at": "Γ", "least_direct_gap_eV": 4.68, "least_direct_gap_at": "Γ", "numerical_error_eV": 0.07, "quasiparticle_weight_at_valence_top": 0.74, "quasiparticle_weight_at_conduction_bottom": 0.84, "gap_between_the_same_states_in_r²SCAN_eV": 2.92, "gap_between_the_same_states_with_bare_exchange_eV": 11.5, "band_gap_with_spin_orbit_eV": 4.55, "least_direct_gap_with_spin_orbit_eV": 4.67}, "ground_state": {"method": "r²SCAN", "program": "dft", "energy_above_hull_meV_per_atom": 0, "band_gap_eV": 2.92, "magnetic_order": "none"}, "notes_on_the_results": {"notes": ["On 64 k-points, with the screening and the empty bands cut off at 100 eV, G₀W₀'s gap is an unconverged 4.03 eV. Extrapolating the mesh, from 32 and 64 points, changes that by −0.01 eV. Extrapolating the basis, by runs with harder PAW files and cutoffs of up to 400 eV on a coarser mesh, and by a remainder that is fitted to higher cutoffs in small cells, changes it by +0.54 eV. The numerical error is about ±0.07 eV, mostly from the basis.", "Spin–orbit coupling changes r²SCAN's gap by under 0.02 eV.", "The remaining notes are on the crystal's structure and ground state.", "Learned potentials relaxed some other structures of this formula and put them higher, and DFT didn't calculate them, so one may still be lower."]}, "run_times": {"this_property": ["G₀W₀@r²SCAN quasiparticle energies with their ground state, 6 runs (6 atoms): from 6 s (4 k-points, 266 bands, 100 eV screening cutoff) to 76 s (4 k-points, 1,961 bands, 400 eV screening cutoff) on 4 vCPUs (Intel Xeon), summing to 2.9 min.", "r²SCAN single point with band energies (6 atoms, 96 k-points, bands at 11 k-points): 5 s on 4 vCPUs (Intel Xeon).", "r²SCAN+SOC single point with band energies (6 atoms, 96 k-points, with a search for the band edges over many further k-points): 4 s on 16 vCPUs (AMD EPYC).", "Together these used 13 vCPU-minutes."]}}